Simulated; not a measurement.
{"formula": "BaAg8Te6", "space_group": "R-3", "property": "Bader charges", "method": {"name": "r²SCAN+rVV10, with Bader's analysis of the density", "program": "our DFT code", "known_error": "In our tests on over 100 crystals, our DFT code's and VASP's mean charges of an element differed by 0.01 e in the median, and by about 0.3 e at most, in perchlorates, where our DFT code's match a calculation with all the electrons."}, "notes": ["A Bader charge is not an oxidation state: in a salt it's usually smaller, and in an alloy it also counts how the atoms share the space.", "Our own script averages the atoms' charges, and gives any maximum of the density on a bond between two like atoms of a non-metal or metalloid to those atoms.", "Electrons between the atoms, as in an electride, count as an atom's unless the density has a maximum there.", "The values leave out spin–orbit coupling."], "values": {"mean_charges_e": {"Ag": 0.13, "Ba": 1.38, "Te": -0.4}, "mean_basin_volumes_Å3": {"Ag": 20.2, "Ba": 28.5, "Te": 38.7}}, "structure": {"cell": {"a": 7.659, "c": 24.923}, "sites": [["Ag", "6c", 0, 0, 0.4391], ["Ag", "18f", 0.0285, 0.258, 0.1394], ["Ba", "3a", 0, 0, 0], ["Te", "18f", 0.0076, 0.2954, 0.252]], "relaxed_in": "r²SCAN+rVV10", "starting_structure": "a calculated one from the Alexandria database"}, "ground_state": {"method": "r²SCAN+rVV10", "program": "our DFT code", "energy_above_hull_meV_per_atom": 84, "magnetic_order": "none"}, "notes_on_the_results": {"notes": ["The remaining notes are on the crystal's structure and ground state.", "The ground state's Fermi level lies about 0.6 eV below a gap of about 1.0 eV, with 2 holes between them for every 15 atoms."]}, "run_times": {"this_property": ["Our DFT code, r²SCAN+rVV10 single point with Bader charges (15 atoms, 245 k-points): 23 s on 16 vCPUs (AMD EPYC)."]}}